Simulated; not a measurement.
{"formula": "RbKPu2Cl8", "space_group": "P2/m", "property": "effective masses", "method": {"name": "r²SCAN+rVV10 without spin–orbit coupling or phonons, as the bare bands' conductivity masses, averaged over each edge's carriers at 300 K", "program": "The DFT code and BoltzTraP2 26.3.1"}, "notes": ["A carrier's mass is the harmonic mean over directions.", "The distance to the next band is the least at one k-point, among the states within 0.1 eV of the edge.", "The moments are held in their order, which a real crystal may have lost at 300 K. Another order, even of nearly the same energy, can halve or double a heavy mass.", "Values are capped at 50 mₑ. A heavier mass is only rough, and the interpolation's noise can make it far too light.", "In reality an actinide's 5f bands are much changed by spin–orbit coupling and by correlation, which are left out, so the figures for any edge that is made of them are only a rough guide.", "Coordinates of k are in the reciprocal axes of the conventional cell.", "The remaining notes are on the crystal's structure and ground state.", "A partly filled 5f shell has several states in r²SCAN, and a calculation can end in one that is up to 0.1 eV per atom above the lowest, with another gap and another ranking of the magnetic orders.", "r²SCAN puts the filled 5f levels of plutonium too high and the empty ones too low, so the real gap may be much wider than r²SCAN's, as it was by 1.5 to 2 eV in our tests of three dioxides.", "With spin–orbit coupling a gap in r²SCAN+rVV10 is usually too narrow, so it needn't be nearer the real one than the gap without.", "r²SCAN+rVV10 can choose the wrong magnetic order, or give one to a crystal that really has none."], "caution": "Some of these results are doubtful; see the notes after them.", "structure": {"cell": {"a": 6.111, "b": 8.634, "c": 7.506, "beta": 89.92}, "sites": [["Rb", "1a", 0, 0, 0], ["K", "1b", 0, 0.5, 0], ["Pu", "2l", 0.5, 0.2521, 0.5], ["Cl", "2m", 0.2595, 0, 0.6216], ["Cl", "2n", 0.2574, 0.5, 0.6296], ["Cl", "4o", 0.2743, 0.2586, 0.1983]], "relaxed_in": "r²SCAN+rVV10", "starting_structure": "a calculated one from the Alexandria database"}, "values": {"electron_mass_mₑ": "over 50", "electron_masses_by_direction_mₑ": {"along b": 29, "at 19° from the normal to the ab plane": "over 50", "at 19° from a": "over 50"}, "electron_density_of_states_mass_mₑ": 22, "effective_density_of_conduction_states_at_300_K_per_cm3": 2.5e+21, "conduction_bottom_at": "zone-boundary point k = (0.5, 0, 0)", "distance_to_the_next_conduction_band_of_its_spin_eV": 0.19, "hole_mass_mₑ": "over 50", "hole_masses_by_direction_mₑ": {"along a": "over 50", "along c": "over 50", "along b": "over 50"}, "hole_density_of_states_mass_mₑ": 30, "effective_density_of_valence_states_at_300_K_per_cm3": 4e+21, "valence_top_at": "zone-boundary point k = (0, 0.5, 0)", "distance_to_the_next_valence_band_of_its_spin_eV": 0.1}, "ground_state": {"method": "r²SCAN+rVV10", "program": "dft", "energy_above_hull_meV_per_atom": 102, "magnetic_order": "antiferromagnetic"}, "notes_on_the_results": {"notes": ["The conduction band comes within 0.02 eV of its bottom at Γ too.", "Electrons, whose edge lies at the zone-boundary point k = (0.5, 0, 0): 28.6 mₑ along b, 540 at 19° from the normal to the ab plane and 1700 at 19° from a, with a harmonic mean of 80. Their band comes within 0.02 eV of that edge at Γ, where the gap counts as direct. Their density-of-states mass, with all bands and valleys, is 21.8 mₑ. At the edge's own wavevector, the next band of its spin lies 0.21 eV higher. Among the states within 0.1 eV of the edge, that vertical distance falls to about 0.19 eV.", "The valence band comes within 0.02 eV of its top at Γ too.", "Holes, whose edge lies at the zone-boundary point k = (0, 0.5, 0): 510 mₑ along a, 4300 along c and 30000 along b, with a harmonic mean of 1400. Their band comes within 0.02 eV of that edge at Γ, where the gap counts as direct. Their density-of-states mass, with all bands and valleys, is 29.5 mₑ. At the edge's own wavevector, the next band of its spin lies 0.13 eV lower. Among the states within 0.1 eV of the edge, that vertical distance falls to about 0.10 eV.", "HSE06 puts the valence top at zone-boundary point k = (0.5, 0, 0), so the holes' masses may differ from these.", "The gap of these bands, 1.10 eV, is well under HSE06's, 3.66, so their edges may be other states than the real ones, or have other shapes.", "The remaining notes are on the crystal's structure and ground state.", "The ground state's moments on plutonium are the spins alone, without the orbital moments that spin–orbit coupling brings. The real moments on plutonium, and their order, may be quite different, or they may vanish."], "on_the_method": {"known_error": "We have no test on magnets or on bands as narrow as its electrons' and holes', whose masses depend strongly on the functional, and whose real carriers often hop as small polarons."}}, "run_times": {"this_property": ["r²SCAN+rVV10 single point with band energies, 4 runs (12 atoms, 120 k-points, spin-polarised): from 2.9 min (bands at 40 k-points) to 5.4 min (bands at 320 k-points) on 16 vCPUs (Intel Xeon), summing to 16 min.", "BoltzTraP2, band interpolation and Boltzmann transport (12 atoms, 12 bands, 48 irreducible k-points): 4 s on 4 vCPUs (AMD EPYC).", "Together these used 4.3 vCPU-hours."]}}